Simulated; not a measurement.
{"formula": "Ba2Pt4GeSb3", "space_group": "P-4m2", "property": "relaxed structure and formation energy", "method": {"name": "r²SCAN", "program": "our DFT code", "known_error": "On compounds other than oxides and halides in our tests, it missed measured formation enthalpies by 0.06 eV per atom and volumes by 1.6% on average. Its competing phases and elements may have used any of our builds. Put on one zero, their energies agreed within 0.13 meV per atom in nine of ten, but about one magnetic run in fifty ended in another state."}, "notes": ["A learned potential took the relaxation's first steps, and DFT finished it. No distortion of lower symmetry was looked for, except any that an order of spins or orbitals brings, so the crystal may be unstable against one.", "The values with spin–orbit coupling rest on a further run, with no atom moved. All the others leave it out. In our tests on six compounds, our DFT code and VASP differed by 0.01 eV per atom on average in the coupling's effect on the formation energy.", "The hull is built from a list of measured and predicted phases of these elements, in the same method. Most of those were relaxed by a learned potential and then loosely by DFT, which in a few left the potential's cell as it was.", "In our tests the cohesive energies of 22 transition metals missed by 0.4 eV per atom on average, and a compound carries its elements' errors in proportion.", "The states at the Fermi level are averaged over about 0.1 eV.", "A label such as Pt1 counts that element's sites, in the structure's order.", "Our list of phases has no other structure of this formula, so none was compared."], "structure": {"cell": {"a": 4.719, "c": 10.547}, "sites": [["Ba", "2g", 0, 0.5, 0.2524], ["Pt", "1a", 0, 0, 0], ["Pt", "1b", 0.5, 0.5, 0], ["Pt", "2g", 0, 0.5, 0.6132], ["Ge", "1c", 0.5, 0.5, 0.5], ["Sb", "1d", 0, 0, 0.5], ["Sb", "2g", 0, 0.5, 0.8736]], "relaxed_in": "r²SCAN", "before_relaxation": {"source": "a calculated one from the Alexandria database", "space_group": "P-4m2", "cell": {"a": 4.748, "c": 10.646}, "sites": [["Ba", "2g", 0, 0.5, 0.2512], ["Pt", "1a", 0, 0, 0], ["Pt", "1b", 0.5, 0.5, 0], ["Pt", "2g", 0, 0.5, 0.6156], ["Ge", "1c", 0.5, 0.5, 0.5], ["Sb", "1d", 0, 0, 0.5], ["Sb", "2g", 0, 0.5, 0.873]]}}, "values": {"formation_energy_eV_per_atom": -0.868, "energy_above_hull_meV_per_atom": 18, "cohesive_energy_eV_per_atom": 4.7, "band_gap_eV": 0.0, "states_at_fermi_level_per_eV_per_atom": 0.48, "unenhanced_sommerfeld_coefficient_mJ_per_K2_per_mol_of_atoms": 1.13, "density_g_per_cm3": 10.56, "volume_Å3_per_atom": 23.48, "magnetic_order": "none", "formation_energy_with_spin_orbit_eV_per_atom": -0.839, "band_gap_with_spin_orbit_eV": 0.0, "states_at_fermi_level_with_spin_orbit_per_eV_per_atom": 0.47, "dimensions_of_bonding": 3, "is_polar": false, "nearest_neighbours_Å": {"Pt–Ge": 2.64, "Pt–Sb": 2.64, "Ba–Ge": 3.52}, "neighbours": {"Ba": "2 Ge at 3.52 Å, 6 Sb (2 at 3.52 and 4 at 3.59 Å) and 9 Pt (4 at 3.56, 4 at 3.62 and 1 at 3.81 Å) [1 more Sb at 4.00 Å]", "Pt1 and Pt2": "4 Sb at 2.71 Å, 4 Pt at 3.34 Å and 4 Ba at 3.56 Å", "Pt3": "2 Ge at 2.64 Å, 3 Sb (2 at 2.64 and 1 at 2.75 Å) and 5 Ba (4 at 3.62 and 1 at 3.81 Å)", "Ge": "4 Pt at 2.64 Å, 4 Sb at 3.34 Å and 4 Ba at 3.52 Å", "Sb1": "4 Pt at 2.64 Å, 4 Ge at 3.34 Å and 4 Ba at 3.52 Å", "Sb2": "5 Pt (4 at 2.71 and 1 at 2.75 Å) and 4 Ba at 3.59 Å [1 more Ba at 4.00 Å]"}, "lowest_mixture_of_other_formulas": [{"formula": "BaPt2Sb2", "space_group": "C2/m", "share_of_atoms": 0.75, "formation_energy_eV_per_atom": -0.897, "structure_is_from": "our own calculations"}, {"formula": "BaPt2Ge2", "space_group": "C2/c", "share_of_atoms": 0.25, "formation_energy_eV_per_atom": -0.85, "structure_is_from": "OQMD"}], "energy_above_that_mixture_meV_per_atom": 18}, "notes_on_the_results": {"notes": ["The formation energy is relative to bcc Ba, fcc Pt, diamond Ge and rhombohedral Sb.", "No lower state came from starting with parallel or opposed spins."]}, "run_times": {"relaxation_and_ground_state": ["The learned potential PET-MAD, first guess at the structure, which DFT may not use (10 atoms): 13 s on 4 vCPUs (AMD EPYC).", "Our DFT code, r²SCAN single point, 8 runs: from 12 s (10 atoms, 128 k-points, light settings) to 58 s (20 atoms, 64 k-points, spin-polarised, light settings) on 4 vCPUs (AMD EPYC), summing to 3.2 min.", "Our DFT code, r²SCAN single point, 2 runs (20 atoms, 64 k-points, spin-polarised, light settings): 29 to 30 s each on 16 vCPUs (AMD EPYC).", "Our DFT code, r²SCAN relaxation, 2 runs (10 atoms): 13 s (192 k-points, 5 steps) and 13 s (384 k-points, 4 steps) on 16 vCPUs (AMD EPYC).", "Our DFT code, r²SCAN single point with band energies (10 atoms, 196 k-points, bands at 121 k-points): 18 s on 16 vCPUs (AMD EPYC).", "Our DFT code, r²SCAN single point with density of states (10 atoms, 72 k-points, 576-point k-mesh for the density of states): 30 s on 4 vCPUs (AMD EPYC).", "Our DFT code, r²SCAN+SOC single point with density of states (10 atoms, 72 k-points, 576-point k-mesh for the density of states): 35 s on 16 vCPUs (AMD EPYC).", "Together these used 53 vCPU-minutes."]}}